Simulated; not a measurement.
{"formula": "C12H13O9Rb", "space_group": "P-1", "property": "effective masses", "method": {"name": "r²SCAN+rVV10 without spin–orbit coupling or phonons, as the bare bands' conductivity masses, averaged over each edge's carriers at 300 K", "program": "The DFT code and BoltzTraP2 26.3.1"}, "notes": ["A carrier's mass is the harmonic mean over directions.", "The distance to the next band is the least at one k-point, among the states within 0.1 eV of the edge.", "A density-of-states mass gives the effective density of states at 300 K, and can lie under the conductivity mass where a band isn't parabolic.", "Values are capped at 50 mₑ. A heavier mass is only rough, and the interpolation's noise can make it far too light.", "Coordinates of k are in the reciprocal axes of the conventional cell.", "The remaining notes are on the crystal's structure and ground state.", "The gap in r²SCAN+rVV10 is typically 20 to 30% too narrow, by our tests."], "caution": "Some of these results are doubtful; see the notes after them.", "structure": {"cell": {"a": 8.076, "b": 9.593, "c": 9.591, "alpha": 117.82, "beta": 93.9, "gamma": 100.11}, "sites": [["Rb", "2i", 0.2097, 0.0616, 0.3178], ["H", "2i", 0.0003, 0.435, 0.8111], ["H", "2i", 0.0033, 0.3975, 0.5342], ["H", "2i", 0.0884, 0.8215, 0.4259], ["H", "2i", 0.1575, 0.1378, 0.989], ["H", "2i", 0.1721, 0.6961, 0.035], ["H", "2i", 0.2489, 0.8461, 0.5466], ["H", "2i", 0.2647, 0.6681, 0.3225], ["H", "2i", 0.2763, 0.5329, 0.4896], ["H", "2i", 0.2813, 0.4715, 0.9642], ["H", "2i", 0.3397, 0.0866, 0.7716], ["H", "2i", 0.4196, 0.8125, 0.9961], ["H", "2i", 0.5089, 0.6954, 0.7262], ["H", "2i", 0.4758, 0.4037, 0.074], ["C", "2i", 0.0067, 0.7501, 0.8951], ["C", "2i", 0.114, 0.4691, 0.627], ["C", "2i", 0.118, 0.4958, 0.7938], ["C", "2i", 0.1561, 0.6809, 0.9142], ["C", "2i", 0.2385, 0.2538, 0.753], ["C", "2i", 0.2575, 0.5415, 0.6036], ["C", "2i", 0.2686, 0.4364, 0.8371], ["C", "2i", 0.3091, 0.914, 0.8752], ["C", "2i", 0.3257, 0.7643, 0.8872], ["C", "2i", 0.3937, 0.6365, 0.7487], ["C", "2i", 0.4381, 0.5216, 0.8118], ["C", "2i", 0.4708, 0.5962, 0.3025], ["O", "2i", 0.0418, 0.2462, 0.2258], ["O", "2i", 0.0659, 0.1937, 0.9756], ["O", "2i", 0.1133, 0.1582, 0.6525], ["O", "2i", 0.21, 0.823, 0.4375], ["O", "2i", 0.2709, 0.0242, 0.9972], ["O", "2i", 0.3105, 0.5754, 0.2417], ["O", "2i", 0.3385, 0.9238, 0.7517], ["O", "2i", 0.362, 0.2094, 0.8059], ["O", "2i", 0.4641, 0.3, 0.5611]], "relaxed_in": "r²SCAN+rVV10", "starting_structure": "a measured one from the Crystallography Open Database"}, "values": {"electron_mass_mₑ": 9.7, "electron_masses_by_direction_mₑ": {"at 12° from [10−1]": 4.0, "at 6° from [101]": 25, "at 6° from the normal to the ac plane": "over 50"}, "electron_mass_within_layers_mₑ": 13, "electron_density_of_states_mass_mₑ": 9.5, "effective_density_of_conduction_states_at_300_K_per_cm3": 7.4e+20, "conduction_bottom_at": "zone-boundary point k = (0.5, −0.5, 0)", "distance_to_the_next_conduction_band_eV": 0.01, "hole_mass_mₑ": 15, "hole_masses_by_direction_mₑ": {"along [101]": 6.9, "at 18° from [011]": 22, "at 23° from [10−1]": "over 50"}, "hole_mass_within_layers_mₑ": 15, "hole_density_of_states_mass_mₑ": 11, "effective_density_of_valence_states_at_300_K_per_cm3": 9.3e+20, "valence_top_at": "near k = (0.31, 0.15, −0.33)", "distance_to_the_next_valence_band_eV": 0.09}, "ground_state": {"method": "r²SCAN+rVV10", "program": "dft", "energy_above_hull_meV_per_atom": 152, "magnetic_order": "none"}, "notes_on_the_results": {"notes": ["Electrons, whose edge lies at the zone-boundary point k = (0.5, −0.5, 0): 4.01 mₑ at 12° from [10−1], 24.8 at 6° from [101] and 51 at 6° from the normal to the ac plane, with a harmonic mean of 9.69. Within the layers the mass runs from 7.75 mₑ at 11° from c to 49.0 at 17° from b, with a harmonic mean of 13.4. Their density-of-states mass, with all bands and valleys, is 9.54 mₑ. At the edge's own wavevector, the next band lies 0.20 eV higher. Among the states within 0.1 eV of the edge, that vertical distance falls to about 0.01 eV.", "Holes, whose edge lies at a point near k = (0.31, 0.15, −0.33): 6.89 mₑ along [101], 21.7 at 18° from [011] and 78 at 23° from [10−1], with a harmonic mean of 14.7. Within the layers the mass runs from 11.0 mₑ at 9° from c to 21.8 at 17° from the normal to the ac plane, with a harmonic mean of 14.6. Their density-of-states mass, with all bands and valleys, is 11.1 mₑ. At the edge's own wavevector, the next band lies 0.25 eV lower. Among the states within 0.1 eV of the edge, that vertical distance falls to about 0.09 eV."], "on_the_method": {"known_error": "We have no test on bands as narrow as its electrons' and holes', whose masses depend strongly on the functional, and whose real carriers often hop as small polarons."}}, "run_times": {"this_property": ["r²SCAN+rVV10 single point with band energies, 6 runs (70 atoms, 18 k-points): from 10 s (bands at 1 k-point) to 72 s (bands at 320 k-points) on 16 vCPUs (AMD EPYC), summing to 4.0 min.", "BoltzTraP2, band interpolation and Boltzmann transport (70 atoms, 7 bands, 343 irreducible k-points): 5 s on 4 vCPUs (Intel Xeon).", "Together these used 65 vCPU-minutes."]}}